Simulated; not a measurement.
{"formula": "C7H9NO3", "space_group": "P2_1/c", "property": "orbital make-up of the electronic states", "method": {"name": "r²SCAN+rVV10, with Löwdin's projections of the states", "program": "our DFT code", "known_error": "In our tests on 61 crystals, our DFT code and VASP agreed within 0.05 eV on a centre and 1 point on a share nine times in ten, but another choice of orbitals often changes a share by 10 to 60% of itself, and typically moves a centre by 0.1 eV, or by 0.3 for an early metal's d and 0.7 for a metal's p."}, "notes": ["Our DFT code projects the states on free atoms' orbitals, made orthogonal by Löwdin's method, and our own script averages over energy, so counts and shares are approximate.", "A shell's centre is the mean energy of the middle 80% of its filled states, over all its element's atoms, and its marks are the means around their 10% and 90% points. Its count includes its share of the bonds, so a formally empty shell has one too.", "What a shell has below the lowest energy that is counted, as in the 2s bands of N, O and F, is left out, so its count can be short.", "Energies are from the valence-band top, and states are counted down to −12 eV. A shell may have gaps between its marks, so its centre is a mean and needn't be a level. Weight in a distant band can pull a mark far out, and the centre too.", "The shares of the highest filled and the lowest empty state are means over any states that are degenerate with them. Those within 0.3 eV can differ, since a flatter band nearby can outweigh that state.", "The rest of the states lies in shells that aren't named, such as most elements' outer s, or in no orbital, as between the atoms.", "The remaining notes are on the crystal's structure and ground state.", "In a crystal of molecules, the gap in r²SCAN+rVV10 was typically 35 to 45% narrower than by G₀W₀ in our tests."], "values": {"filled_shells": {"C 2p": {"electrons_per_atom": 2.7, "centre_eV": -4.86, "lower_mark_eV": -9.5, "upper_mark_eV": -0.8}, "H 1s": {"electrons_per_atom": 0.6, "centre_eV": -6.72, "lower_mark_eV": -9.4, "upper_mark_eV": -3.4}, "O 2p": {"electrons_per_atom": 4.7, "centre_eV": -3.58, "lower_mark_eV": -8.0, "upper_mark_eV": -0.9}, "N 2p": {"electrons_per_atom": 4.2, "centre_eV": -7.49, "lower_mark_eV": -8.3, "upper_mark_eV": -4.9}}, "shares_within_0.3_eV_of_the_valence_band_top_percent": {"C 2p": 70, "O 2p": 29, "the rest": 1}, "shares_within_0.3_eV_of_the_conduction_band_bottom_percent": {"C 2p": 79, "O 2p": 15, "H 1s": 1, "the rest": 5}, "shares_of_the_highest_filled_state_percent": {"C 2p": 69, "O 2p": 29, "the rest": 1}, "shares_of_the_lowest_empty_state_percent": {"C 2p": 80, "O 2p": 14, "H 1s": 1, "the rest": 5}}, "structure": {"cell": {"a": 6.035, "b": 19.701, "c": 7.591, "beta": 126.93}, "sites": [["C", "4e", 0.0142, 0.153, 0.1017], ["C", "4e", 0.0678, 0.5653, 0.6725], ["C", "4e", 0.0809, 0.6997, 0.3209], ["C", "4e", 0.1699, 0.6161, 0.5914], ["C", "4e", 0.366, 0.7107, 0.4399], ["C", "4e", 0.4474, 0.1749, 0.8682], ["C", "4e", 0.4578, 0.6273, 0.709], ["H", "4e", 0.0631, 0.2265, 0.3324], ["H", "4e", 0.1248, 0.589, 0.1925], ["H", "4e", 0.2344, 0.1434, 0.1923], ["H", "4e", 0.2146, 0.5091, 0.2867], ["H", "4e", 0.2257, 0.1821, 0.7753], ["H", "4e", 0.2291, 0.5381, 0.0786], ["H", "4e", 0.4605, 0.5639, 0.3397], ["H", "4e", 0.441, 0.7471, 0.3794], ["H", "4e", 0.4688, 0.0635, 0.5787], ["O", "4e", 0.1858, 0.0517, 0.9386], ["O", "4e", 0.2488, 0.5375, 0.858], ["O", "4e", 0.3547, 0.0929, 0.6065], ["N", "4e", 0.2558, 0.5503, 0.2231]], "relaxed_in": "r²SCAN+rVV10", "starting_structure": "a measured one from the Crystallography Open Database"}, "ground_state": {"method": "r²SCAN+rVV10", "program": "our DFT code", "energy_above_hull_meV_per_atom": 122, "magnetic_order": "none"}, "run_times": {"this_property": ["Our DFT code, r²SCAN+rVV10 single point with density of states (80 atoms, 60 k-points, 270-point k-mesh for the density of states): 3.2 min on 16 vCPUs (Intel Xeon)."]}}